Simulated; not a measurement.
{"fragment": "B", "formula": "B", "covered_by": "B*, 26 in the cell, or 23.4 a nm²", "face": "Mo(321)", "about": "Part of a network of reactions for the thermal atomic layer deposition of Mo on itself. The slab was cut from the crystal at rev-vdW-DF2's lattice (a = 3.149 Å), and is 8.2 Å thick, with its lowest 45% of atoms held. It has narrow (110) terraces, between close-packed steps. In rev-vdW-DF2's tests of this slab with Cl, CO and an adatom, a finer k-mesh than the energies' moved an energy of adsorption by up to 0.02 eV (0.9%), a wider cell (where the site was the same) by 0.010 eV (0.5%), and more held layers by 0.007 eV (0.4%), where the percentages are of those energies' mean size.", "method": "Plane-wave PAW DFT in our DFT code. rev-vdW-DF2 made the structures and vibrations, from starts that learned potentials proposed, and r²SCAN+rVV10, optB88-vdW and RPBE are single points on those structures. optB88-vdW is close kin to rev-vdW-DF2, so their agreement shows little. RPBE has no dispersion, so it binds large fragments too weakly, to the slab and to each other. A star marks what is adsorbed. Energies are electronic, with no zero-point energy unless they say so. PET-MAD ran with D3 dispersion. The slab is Mo66, with its lowest 30 atoms held, in a cell of 1.11 nm² by 22.5 Å, with a dipole correction. Its k-mesh is 2×2 shifted for structures and 3×3 for energies, which are extrapolated from a Gaussian smearing of 0.2 eV. Each energy had a search for lower electronic states. rev-vdW-DF2's also tested for a magnet, and the other methods have spin only where it found one. In a bond or a structure the slab's atoms are marked (s) and the layer's (l), and z is from the slab's highest atom under the layer alone. Atoms count as bonded within 1.22 times the sum of their covalent radii plus 0.1 Å, and hollows of different stacking aren't told apart. Wavenumbers are with the slab held still, so by the reduced mass the stretch of a bond to one of its atoms is too low, by up to about half where that atom is much the lighter. The layer is held still too, so the stretch of a heavy atom's bond to one of its light atoms can be several times too low. The layer serves as the surface. Its atoms stay near their places in the lowest arrangement found in which all touch the slab, and none of the slab's moves by over about 1.8 Å. Each energy is taken against that layer alone. Whatever the equation names is added to the whole layer. Whether such a layer would form, or last at a process's temperature, isn't tested here.", "the_layer_alone_in_rev-vdW-DF2": {"copies_by_their_bonds": {"B to 3 Mo": 17, "B to 4 Mo": 5, "B to 5 Mo": 3, "B to 2 Mo": 1}, "contacts_of_bonding_length_between_copies": {"B–B": 41}, "it_rebuilds_the_face": "It moves atoms of the slab by up to about 1.4 Å."}, "known_errors": ["Against 9 binding energies of H, O and small molecules on Ru, Rh and Ir, derived from measurements, the mean absolute error was 0.33 eV (29% of the mean size) in rev-vdW-DF2, 0.49 (43%) in r²SCAN+rVV10, 0.33 (29%) in optB88-vdW and 0.29 (25%) in RPBE. In rev-vdW-DF2, all of them were too strong. RPBE's error is mostly that of NH₃ and two alkanes, which it binds too weakly or not at all. In rev-vdW-DF2, 7 differences between them of over 0.2 eV (0.61 on average) were 25% off, and 100% had the right sign. So rev-vdW-DF2 missed our pass mark (0.2 eV and 25%, with differences under 50% off and 85% right in sign). Trends between faces are barely tested. No measured case had a halogen, a precursor or a large ligand, or was on Mo or a compound.", "No measured case had B, Si, P, a bare cluster or a C–C scission, and the error in an energy of formation grows with each atom.", "That check is of clean faces. Among spectators only two values were checked, water's binding among O on Ru and CO's barrier to burning among O on Rh (with 0.44 of a layer, against the measured 0.5), and the mean absolute error was 0.18 eV (20% of the mean size) in rev-vdW-DF2, 0.33 (37%) in r²SCAN+rVV10, 0.18 (21%) in optB88-vdW and 0.27 (30%) in RPBE. These are too few for a pass.", "A lower arrangement may exist. A fragment that is no step's reactant has seldom had such a start.", "Of 161 random states and tops on covered faces, a search twice as long from another seed found one lower by over 0.1 eV for 29 (18%), by 1.12 eV at most, and only a higher one for 25. It found one for 1 of the 2 that had none.", "In 14 random cases with no spin in the narrower cells, VASP's r²SCAN+rVV10 gave the saddles' heights over their two ends within 0.008 eV of this program's on average (1.0% of their mean size), and 0.04 eV at worst."], "search": "The learned potential PET-MAD relaxed 32 starts. Another learned potential relaxed the lowest again, with more starts. DFT relaxed 5 of the proposed structures.", "reaction": "BH3(g) → B* + 1.5 H2(g)", "its_energy_eV": {"covered": {"rev-vdW-DF2": -0.93, "r²SCAN+rVV10": -0.88, "optB88-vdW": -0.76, "RPBE": -0.63, "range": "0.30 eV, 38% of their mean size (0.17 eV without RPBE)", "signs": "agree"}, "clean": {"rev-vdW-DF2": -1.34, "r²SCAN+rVV10": -1.43, "optB88-vdW": -1.18, "RPBE": -1.11}}, "rise_from_the_clean_face_eV": {"rev-vdW-DF2": 0.42, "r²SCAN+rVV10": 0.55, "optB88-vdW": 0.42, "RPBE": 0.48, "range": "0.13 eV, 28% of their mean size (0.13 eV without RPBE)", "signs": "agree"}, "in_rev-vdW-DF2": {"bonded": "B to 3 B and 2 Mo", "bonded_on_the_clean_face": "B to 4 Mo", "bonds_to_the_slab_Å": {"B1–B(l)": [1.64, 1.74, 1.75], "B1–Mo(s)": [2.15, 2.27]}, "bader_charge_e": -0.23, "work_function_eV": {"the_layer_alone": 5.29, "with_it": 5.27}, "structure_Å": "B1 0.00 0.00 1.22; Mo(s) -0.92 1.29 -0.41; Mo(s) 1.16 -0.81 -0.40; B(l) 1.18 1.15 0.68; B(l) -0.74 -1.51 0.73; B(l) -1.64 -0.13 1.21"}, "run_times": ["a search for a fragment's layers with the learned potential PET-MAD (92 atoms): 2,033 s on 16 vCPUs (AMD EPYC).", "anneals by molecular dynamics, and relaxations with a learned potential, and not DFT (92 atoms): 114 s on one shared H100.", "relaxations with a learned potential, and not DFT, 2 runs (92 to 93 atoms): 2 to 5 s each on one shared H100.", "rev-vdW-DF2 relaxation of a slab in our DFT code, 10 runs (92 to 93 atoms): 84 to 234 s each on 16 vCPUs (AMD EPYC, Intel Xeon).", "rev-vdW-DF2 single point on a slab in our DFT code, with a search for lower electronic states, 3 runs (92 to 93 atoms): 34 to 451 s each on 16 vCPUs (AMD EPYC, Intel Xeon).", "a search for a fragment's poses with the learned potential PET-MAD (93 atoms): 87 s on 16 vCPUs (Intel Xeon).", "r²SCAN+rVV10 single point on a slab in our DFT code, with a search for lower electronic states, 2 runs (92 to 93 atoms): 217 to 557 s each on 16 vCPUs (AMD EPYC, Intel Xeon).", "optB88-vdW single point on a slab in our DFT code, with a search for lower electronic states, 2 runs (92 to 93 atoms): 97 to 191 s each on 16 vCPUs (AMD EPYC, Intel Xeon).", "RPBE single point on a slab in our DFT code, with a search for lower electronic states, 2 runs (92 to 93 atoms): 43 to 62 s each on 16 vCPUs (AMD EPYC).", "rev-vdW-DF2 force constants of an adsorbate by finite differences in our DFT code (93 atoms): 204 s on 16 vCPUs (Intel Xeon)."]}